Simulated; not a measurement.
{"formula": "Cr2AlB2", "space_group": "Cmmm", "property": "surface energy and work function", "of": {"face": "(1 1 0)", "termination": "Cr, with B at 0.43 Å beneath it as cut"}, "method": {"name": "r²SCAN on a slab", "program": "dft", "known_error": "In our r²SCAN tests on four faces of Fe and Ni, work functions were 0.25 to 1.0 eV too low, and Fe's mean surface energy matched measurement; other magnets' are untested."}, "notes": ["The slab was started in the crystal's magnetic order, and no other was tried at the face.", "The surface stress is rough: in our test on one face of a metal, it went from 0.8 to 1.9 N/m with the mesh and the thickness.", "The moments are sizes, for each element's outermost atoms, however deep those lie. Each is within a sphere whose radius is about 0.4 of its atom's shortest bond, so a change in that bond at the face changes the value by that alone.", "The slab is bare and stoichiometric. A learned potential (PET-OMat) chose its cut and starting positions, from which r²SCAN relaxed it. A reconstruction may have been missed, and no other thickness was tried.", "The remaining notes are on the crystal's structure and ground state.", "r²SCAN can give a metal moments that are too large, or that the real one lacks, and can choose the wrong order."], "structure": {"cell": {"a": 2.917, "b": 10.998, "c": 2.928}, "sites": [["Cr", "4i", 0, 0.1478, 0], ["Al", "2c", 0.5, 0, 0.5], ["B", "4j", 0, 0.2945, 0.5]], "relaxed_in": "r²SCAN", "starting_structure": "a calculated one from the Materials Project", "slab": {"atoms": 40, "thickness_A": 11.3, "surface_cell": {"a": 5.86, "b": 6.4, "gamma": 62.8}}}, "values": {"surface_energy_J_per_m2": 3.16, "work_function_eV": 4.88, "tensile_surface_stress_averaged_over_directions_N_per_m": 0.9, "outer_atoms_move_out_from_slab_middle_A": {"Cr": -0.02}, "moment_within_spheres_of_topmost_atoms_μB": {"Cr": 2.43}, "their_moment_within_spheres_in_the_crystal_μB": {"Cr": 0.76}}, "ground_state": {"method": "r²SCAN", "program": "dft", "energy_above_hull_meV_per_atom": 0, "magnetic_order": "antiferromagnetic"}, "notes_on_the_results": {"notes": ["The cut breaks 24.0 Cr–Al (2.63 Å), 24.0 Cr–B (2.16 Å), 18.0 Cr–Cr (2.67 to 2.92 Å), 6.0 Al–Al (2.92 Å) and 6.0 B–B (1.76 Å) bonds per nm², for the two new faces together.", "Another cut of this face gives 3.21 J/m²."]}, "run_times": {"this_property": ["The learned potential PET-OMat, first guess at the structure, which DFT may not use (10 atoms): 8 s on 4 vCPUs (AMD EPYC).", "The learned potential PET-OMat, screening and relaxations of candidate slabs, 4 runs: from 37 s (at most 96 atoms, 1 face) to 2.2 min (at most 96 atoms, 12 faces) on 16 vCPUs (AMD EPYC), summing to 4.7 min.", "r²SCAN relaxation in a fixed cell, 5 runs (spin-polarised, cell with vacuum): from 35 s (20 atoms, 81 k-points, 5 steps) to 3.3 min (80 atoms, 28 k-points, 7 steps) on 16 vCPUs, summing to 8.8 min.", "r²SCAN single point, 10 runs (spin-polarised): from 24 s (10 atoms, 2,352 k-points) to 4.4 min (80 atoms, 50 k-points, cell with vacuum) on 16 vCPUs (Intel Xeon), summing to 15 min.", "Together these used 7.6 vCPU-hours.", "These runs were for 5 cuts of its faces together."]}}